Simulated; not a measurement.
{"formula": "NH4FrF2", "space_group": "Pnma", "property": "spin–orbit splittings at the band edges", "method": {"name": "r²SCAN with spin–orbit coupling", "program": "dft", "known_error": "In our tests on 11 semiconductors with no atom heavier than tellurium, r²SCAN's split-off energies were typically 5% under the measured ones (in Carrier and Wei, arXiv:cond-mat/0403409), while its gaps are usually too narrow, and its spin splittings have had only one test against measurement (Sakano et al., arXiv:1205.3005)."}, "notes": ["The bands, and so the gap, were made self-consistent with spin–orbit coupling, with no atom moved.", "The crystal has an inversion, which with time reversal keeps every level twofold, so no band's spins are split.", "Coordinates of k are in the reciprocal axes of the conventional cell.", "The remaining notes are on the crystal's structure and ground state.", "Nearly all the compounds of Fr from which the hull is built are copies of like elements' compounds, so a missing competing phase is likelier than usual.", "The gap in r²SCAN is typically 20 to 30% too narrow, by our tests.", "With spin–orbit coupling a gap in r²SCAN is usually too narrow, so it needn't be nearer the real one than the gap without."], "structure": {"cell": {"a": 7.297, "b": 4.224, "c": 13.788}, "sites": [["Fr", "4c", 0.1156, 0.25, 0.1422], ["N", "4c", 0.3534, 0.25, 0.8901], ["H", "4c", 0.2601, 0.25, 0.8321], ["H", "4c", 0.482, 0.25, 0.8585], ["H", "8d", 0.1702, 0.5479, 0.4323], ["F", "4c", 0.1301, 0.25, 0.7395], ["F", "4c", 0.2521, 0.25, 0.4931]], "relaxed_in": "r²SCAN", "starting_structure": "a guess, made by putting other elements into another crystal's structure, with its cell estimated from like compounds, by learned potentials and a fit to DFT's volumes"}, "values": {"r²SCAN_gap_without_the_coupling_eV": 6.0, "r²SCAN_gap_with_the_coupling_eV": 5.87, "valence_top_at": "near k = (0, 0.46, 0.01)", "conduction_bottom_at": "Γ", "valence_spin_splitting_meV": 0, "valence_spin_splitting_coefficient_α_eV_Å": 0, "conduction_spin_splitting_meV": 0, "conduction_spin_splitting_coefficient_α_eV_Å": 0}, "ground_state": {"method": "r²SCAN", "program": "dft", "energy_above_hull_meV_per_atom": 0, "magnetic_order": "none"}, "notes_on_the_results": {"notes": ["Without the coupling, neither edge is a threefold level that lies clear of the other bands, so no split-off energy is given."]}, "run_times": {"this_property": ["r²SCAN+SOC single point with band energies (32 atoms, 24 k-points, with a search for the band edges over many further k-points): 14 min on 16 vCPUs (Intel Xeon)."]}}